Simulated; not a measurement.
{"formula": "Sc2ZnAl5", "space_group": "Pbam", "property": "relaxed structure and formation energy", "method": {"name": "r²SCAN", "program": "dft", "known_error": "On alloys and other crystals with few anions or none in our tests, it missed measured formation enthalpies by 0.05 eV per atom and volumes by 1.5% on average. Its competing phases and elements may have used any of our builds. Put on one zero, their energies agreed within 0.13 meV per atom in nine of ten, but about one magnetic run in fifty ended in another state."}, "notes": ["A learned potential took the relaxation's first steps, and DFT finished it. No distortion of lower symmetry was looked for, except any that an order of spins or orbitals brings, so the crystal may be unstable against one.", "The hull is built from a list of measured and predicted phases of these elements, in the same method. Most of those were relaxed by a learned potential and then loosely by DFT, which in a few left the potential's cell as it was.", "In our tests the cohesive energies of 22 transition metals missed by 0.4 eV per atom on average, and a compound carries its elements' errors in proportion.", "The states at the Fermi level are averaged over about 0.1 eV.", "A label such as Al1 counts that element's sites, in the structure's order.", "The formation energy is relative to hcp Sc (ferromagnetic in r²SCAN, unlike the real metal; the moments lower that metal by about 40 meV per Sc atom), hcp Zn and fcc Al.", "Our list of phases has no other structure of this formula, so none was compared."], "values": {"formation_energy_eV_per_atom": -0.47, "energy_above_hull_meV_per_atom": 0, "cohesive_energy_eV_per_atom": 3.91, "band_gap_eV": 0.0, "states_at_fermi_level_per_eV_per_atom": 0.3, "unenhanced_sommerfeld_coefficient_mJ_per_K2_per_mol_of_atoms": 0.7, "density_g_per_cm3": 3.56, "volume_Å3_per_atom": 16.9, "magnetic_order": "none", "dimensions_of_bonding": 3, "is_polar": false, "nearest_neighbours_Å": {"Zn–Al": 2.86, "Sc–Al": 2.87}, "neighbours": {"Sc": "10 Al (3 at 2.87 and 7 at 2.88 Å) and 2 Zn at 2.90 Å [cuboctahedron]", "Zn": "8 Al (6 at 2.86 and 2 at 2.88 Å) and 4 Sc at 2.90 Å [cuboctahedron]", "Al1": "4 Sc at 2.88 Å, 2 Zn at 2.88 Å and 6 Al (4 at 2.88 and 2 at 2.90 Å) [cuboctahedron]", "Al2": "2 Zn at 2.86 Å, 6 Al (2 at 2.87, 2 at 2.88 and 2 at 2.91 Å) and 4 Sc (1 at 2.87 and 3 at 2.88 Å) [cuboctahedron]", "Al3": "1 Zn at 2.86 Å, 4 Sc (2 at 2.87 and 2 at 2.88 Å) and 7 Al at 2.87 to 2.91 Å [cuboctahedron]"}, "lowest_mixture_of_other_formulas": [{"formula": "ScAl3", "space_group": "Pm-3m", "share_of_atoms": 0.5, "formation_energy_eV_per_atom": -0.481, "structure_is_from": "the Materials Project"}, {"formula": "ScZnAl2", "space_group": "P4/mmm", "share_of_atoms": 0.5, "formation_energy_eV_per_atom": -0.445, "structure_is_from": "Alexandria"}], "energy_above_that_mixture_meV_per_atom": -7}, "structure": {"cell": {"a": 5.76, "b": 11.512, "c": 4.077}, "sites": [["Sc", "4g", 0.2465, 0.3736, 0], ["Zn", "2b", 0, 0, 0.5], ["Al", "2d", 0, 0.5, 0.5], ["Al", "4g", 0.2459, 0.1233, 0], ["Al", "4h", 0.0013, 0.7515, 0.5]], "relaxed_in": "r²SCAN", "before_relaxation": {"source": "a guess, made by putting other elements into another crystal's structure, and relaxing or resizing it with learned potentials", "space_group": "Pbam", "cell": {"a": 5.772, "b": 11.534, "c": 4.087}, "sites": [["Sc", "4g", 0.2439, 0.3727, 0], ["Zn", "2b", 0, 0, 0.5], ["Al", "2d", 0, 0.5, 0.5], ["Al", "4g", 0.244, 0.1223, 0], ["Al", "4h", 0.0032, 0.7517, 0.5]]}}, "notes_on_the_results": {"notes": ["The relaxed crystal is itself among the listed phases, one built by analogy with a form of Sc₂ZnGa₅.", "No lower state came from starting with parallel spins."]}, "run_times": {"relaxation_and_ground_state": ["The learned potential PET-MAD, first guess at the structure, which DFT may not use (16 atoms): 14 s on 4 vCPUs (AMD EPYC).", "r²SCAN single point, 2 runs (16 atoms): 12 s (150 k-points, light settings) and 20 s (32 k-points, spin-polarised) on 4 vCPUs (AMD EPYC).", "r²SCAN single point, 3 runs (16 atoms): from 7 s (150 k-points, spin-polarised, light settings) to 8 s (324 k-points) on 16 vCPUs (AMD EPYC), summing to 22 s.", "r²SCAN relaxation, 2 runs (16 atoms): 9 s (140 k-points, 5 steps) and 15 s (324 k-points, 4 steps) on 16 vCPUs (AMD EPYC).", "r²SCAN single point with band energies (16 atoms, 180 k-points, bands at 156 k-points): 10 s on 16 vCPUs (AMD EPYC).", "Together these used 18 vCPU-minutes."]}}